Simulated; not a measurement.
{"formula": "Y2SbS", "space_group": "R-3m", "property": "plasma frequency and Fermi velocity", "method": {"name": "r²SCAN+rVV10", "program": "Our DFT code and BoltzTraP2 26.3.1", "known_error": "In our tests on 28 metals, its plasma frequencies missed the measured ones by 13% in the median and were mostly too high, most of all in the magnets Fe and FeSn, at 1.7 and 2.6 times the measured."}, "notes": ["BoltzTraP2 interpolated the bands from 213 irreducible k-points. The sums over the Fermi surface are at 300 K, without spin–orbit coupling. The plasma frequency is Drude's, unscreened. All electrons are taken to have one mean free path λ, which isn't calculated. Correlations that make electrons heavier are left out."], "values": {"plasma_frequency_eV": 4.08, "rms_fermi_velocity_1e5_m_per_s": 6.37, "resistivity_times_mean_free_path_1e-16_ohm_m2": 19.5, "lowest_plasma_frequency_eV": 3.92, "highest_plasma_frequency_eV": 4.17, "resistivity_times_mean_free_path_along_best_axis_1e-16_ohm_m2": 19.0, "resistivity_times_mean_free_path_along_worst_axis_1e-16_ohm_m2": 20.5}, "structure": {"cell": {"a": 4.132, "c": 20.326}, "sites": [["Y", "6c", 0, 0, 0.2423], ["Sb", "3a", 0, 0, 0], ["S", "3b", 0, 0, 0.5]], "relaxed_in": "r²SCAN+rVV10", "starting_structure": "a calculated one from the Alexandria database"}, "ground_state": {"method": "r²SCAN+rVV10", "program": "our DFT code", "energy_above_hull_meV_per_atom": 49, "magnetic_order": "none"}, "repeats": [{"of": "a sum over the Fermi surface", "report": ["Fermi surface at 300 K, on the structure that our DFT code relaxed, by BoltzTraP2 on VASP's bands in r²SCAN+rVV10 without spin–orbit coupling.", "The plasma frequency is 4.16 eV in the ab plane and 3.92 along c, with a root mean square of 4.08. The root-mean-square velocity is 6.38 × 10⁵ m/s. On its own k-mesh and at 300 K, this sum has 0.39 states per eV and atom at the Fermi level.", "With one mean free path for all electrons, the resistivity times that path is 19.0 × 10⁻¹⁶ Ω m² in the ab plane and 20.5 along c, with a harmonic mean of 19.5.", "Each run chooses its own uniform k-mesh, which here has 2,048 points, so part of any difference from another run may be the mesh's."], "run_times": {"this_calculation": ["BoltzTraP2, band interpolation and Boltzmann transport, 2 runs (4 atoms, 2 bands): 5 s (98 irreducible k-points) and 5 s (213 irreducible k-points) on 4 vCPUs (Intel Xeon)."]}}], "notes_on_the_results": {"notes": ["The plasma frequency is 4.17 eV in the ab plane and 3.92 along c, with a root mean square of 4.08. On their own k-mesh, these sums have 0.39 states per eV and atom at the Fermi level.", "The resistivity times λ is 19.0 × 10⁻¹⁶ Ω m² in the ab plane and 20.5 along c, with a harmonic mean of 19.5."]}, "run_times": {"this_property": ["Our DFT code, r²SCAN+rVV10 single point with band energies, 3 runs (4 atoms, 500 k-points): from 9 s (bands at 213 k-points) to 11 s (bands at 98 k-points) on 4 vCPUs (AMD EPYC), summing to 29 s.", "BoltzTraP2, band interpolation and Boltzmann transport, 2 runs (4 atoms, 3 bands): 5 s (98 irreducible k-points) and 5 s (213 irreducible k-points) on 4 vCPUs (Intel Xeon).", "Together these used 2.6 vCPU-minutes."]}}